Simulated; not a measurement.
{"formula": "Hf2Ni2Sn", "space_group": "Cmmm", "property": "optical response and colour of a metal", "method": {"name": "r²SCAN", "program": "dft", "known_error": "In our tests on 21 metals, its reflectance near 633 nm missed the measured one by 4 percentage points in the median, but by 19 to 28 in copper, TiN and AuAl₂, and in an earlier test by 38 in VN."}, "notes": ["The spectrum is that of independent particles, without local fields or spin–orbit coupling. The free electrons' damping isn't calculated, but taken as 0.1 eV. The transitions between bands are smeared by 0.1 eV, and their lifetimes, which would smooth peaks and dips, are left out.", "A reflectance is a flat surface's at normal incidence, and the colour is that of its mirror reflection in daylight. They and ε are means over polarisations. The film is free-standing and has that mean ε, and the sunlight is AM1.5G. The sphere is far smaller than the wavelength, and a value for a range is a mean over photon energy. The dip is the lowest clear local minimum from 390 to 750 nm, and its place is only rough.", "The lowest plasmon is taken as the first energy at which ε₁ rises through zero with an ε₂ under 2, or under 5 if that zero is sharp. The strongest peak of energy loss can lie far higher. Over 8 eV ε₁ often grazes zero, so the plasmon can be many eV wide, and another zero could have counted. Its energy hasn't been tested against measurement."], "structure": {"cell": {"a": 4.008, "b": 13.063, "c": 3.281}, "sites": [["Hf", "4i", 0, 0.144, 0], ["Ni", "4j", 0, 0.304, 0.5], ["Sn", "2c", 0.5, 0, 0.5]], "relaxed_in": "r²SCAN", "starting_structure": "a calculated one from the Alexandria database"}, "values": {"unscreened_plasma_energy_of_free_electrons_eV": 4.55, "least_unscreened_plasma_energy_over_polarisations_eV": 2.69, "polarisation_of_plasmon_and_onset": "along c", "lowest_plasmon_eV": 17.0, "interband_onset_eV": null, "reflectance_percent": {"450 nm": 48, "550 nm": 46, "633 nm": 44, "650 nm": 45}, "permittivity_at_633_nm": {"ε1": 6.1, "ε2": 14}, "dip_in_reflectance": {"wavelength_nm": 630, "reflectance_percent": 44}, "interband_ε2": {"0.5 eV": 44, "0.75 eV": 35, "1 eV": 35, "1.25 eV": 22, "1.5 eV": 15, "2 eV": 14, "3 eV": 17, "5 eV": 11}, "colour_CIELAB": {"L*": 73, "a*": -1, "b*": -3, "C*": 3}, "sunlight_absorbed_by_an_opaque_piece_percent": 45, "daylight_through_a_10_nm_film_percent": 28, "width_of_hyperbolic_range_eV": 0.0, "absorption_of_a_small_sphere_in_water_um2_per_um3": {"400 to 700 nm": 13, "700 to 1350 nm": 5.9}, "mean_interband_ε2_from_800_to_2500_nm": 29}, "ground_state": {"method": "r²SCAN", "program": "dft", "energy_above_hull_meV_per_atom": 75, "magnetic_order": "none"}, "notes_on_the_results": {"notes": ["The free electrons' plasma energy is 4.55 eV (4.1 along a, 2.7 along b and 6.2 along c). The plasmon is given for light polarised along c, where the crystal conducts best. That polarisation's ε₁ first rises through zero at 1.98 eV, but with an ε₂ of 10 that is too damped to count as a plasmon. The lowest zero that is sharp, or has little loss, is the plasmon at 17.00 eV.", "Up to 8 eV, the mean ε₂ of the transitions between bands has a local peak of 18 at 2.6 eV. For light polarised along c, the ε₂ of the transitions between bands is already over 1 at 0.3 eV, the lowest energy that is looked at, so no onset is given. A clear window, in which it stays under 1 just above the plasmon, is looked for only where the plasmon lies under 5 eV.", "At 633 nm, by axis, ε is 6.9 + 16i along a, 12 + 15i along b and −0.54 + 10i along c.", "The absorption of a small sphere of it in water has no strong, clear peak between 0.5 and 5 eV, but rises to 48 μm² per μm³ by 5 eV. The sphere's plasmon needs ε₁ near −3.5 and a small ε₂.", "From 0.57 eV to 1.98 eV, ε₁ is negative for one polarisation and positive for another, and that is the widest of several such stretches. But to count as hyperbolic it has to be larger in size than ε₂ in both, and no such range is 0.05 eV wide. Within that stretch it comes nearest at 0.84 eV, where ε is −9.1 + 38i along a, 15 + 24i along b and −39 + 56i along c.", "The remaining notes are on the crystal's structure and ground state.", "Another structure of this formula, one from the Materials Project in space group P4_2/mnm, lies 45 meV per atom below the crystal."]}, "run_times": {"this_property": ["r²SCAN single point with independent-particle optics (5 atoms, 672 k-points, 336-point k-mesh for the optics, 100 bands, k·p interpolation between the k-points): 61 s on 4 vCPUs (Intel Xeon)."]}}